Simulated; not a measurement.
{"material": "amorphous Si₅₂Al₄₈ oxynitride with 18% N", "family": "silicate glasses and oxynitrides", "design": {"base": "Si", "second": "Al", "second_percent": 48, "third": null, "third_percent": 0, "fourth": null, "fourth_percent": 0, "nitrogen": 18}, "nominal_atomic_percent": {"Al": 18.36, "N": 11.12, "O": 50.64, "Si": 19.89}, "method": "One cell of this glass, which learned potentials quenched from the melt and DFT then relaxed. One cell's values scatter about the glass's. Springs kept the hot anions from pairing. So fast a quench leaves more disorder than a real glass has, and the composition may really crystallise or unmix. VASP then calculated the cells in r²SCAN+rVV10 at one k-point, without spin. A cell counts as relaxed if no force is over 0.15 eV/Å. A learned potential proposes how the ions follow a strain or a field, and directions in which it slides are pinned. That can leave one cell's modulus a fifth too high. The moduli are Voigt's averages, an upper bound. Neighbours are counted within 1.32 times the cation's usual distance to its three nearest anions, and their means are over the cations. The mean bond length averages each kind of bond's median. The formation energy is from the elements' crystals and molecules, whose runs had their own cutoff and k-meshes, with no correction. The electrons' responses are plain r²SCAN's. The spectrum is of independent electrons on a finer mesh, with the empty bands raised by HSE06's shift. Tauc's line is fitted where α is 30,000 to 200,000 per cm, and no gap is given where it ends well below the cells' lowest transitions. The index is at 633 nm, from ε∞ in a finite field, with that spectrum's dispersion.", "check_against_measurements": {"summary": "Against measurements on dense films and bulk glasses of oxides and oxynitrides, this method's mean error, and its root-mean-square error in a change, were: density 1% low and 5% (45 cases); Young's modulus 18% low and 21% (29 cases); index 1% high and 3% (34 cases); dielectric constant κ 3% low and 37% (76 cases); Tauc gap 13% low and 23% (31 cases, and 1 with no value). Over amorphous materials of all sorts, they were 1% high and 2% for 50 bond lengths, and 1% high and 13% for 53 coordination numbers. No formation energy or thermal conductivity was compared.", "properties": {"density": {"bar": "met", "least_change_taken_as_resolved": "12%"}, "Young's modulus": {"bar": "missed, with an error in a change of 21% (23% among films), against a bar of 11% and 64% for predicting no change", "least_change_taken_as_resolved": "26%"}, "refractive index": {"bar": "missed, with an error in a change of 4.1% among films, against a bar of 3.5% and 19% for predicting no change", "least_change_taken_as_resolved": "7%"}, "dielectric constant κ": {"bar": "missed, with an error in a change of 37% (45% among films), against a bar of 15% and 90% for predicting no change", "least_change_taken_as_resolved": "57%"}, "Tauc gap": {"bar": "missed, with an error in a change of 23%, against a bar of 9% and 39% for predicting no change", "least_change_taken_as_resolved": "26%"}, "mean bond length": {"bar": "missed, with an error in a change of 2.7% among films, against a bar of 2% and 22% for predicting no change", "least_change_taken_as_resolved": "4%"}, "mean coordination number": {"bar": "missed, with an error in a change of 13% (15% among films), against a bar of 10% and 69% for predicting no change", "least_change_taken_as_resolved": "17%"}}}, "atoms_in_the_cell": {"Al": 19, "N": 11, "O": 50, "Si": 19}, "density_g_per_cm3": 2.937, "youngs_modulus_gpa": 146.325, "mean_coordination": 4.263, "mean_bond_length_angstrom": 1.753, "formation_energy_ev_per_atom": -2.67, "static_dielectric_constant": 7.381, "refractive_index": 1.698, "tauc_gap_ev": 5.702, "bulk_modulus_gpa": 94.016, "shear_modulus_gpa": 58.973, "electronic_dielectric_constant": 2.835, "hse06_gap_between_levels_at_gamma_ev": 4.517, "failures": [], "structure_from_the_learned_potential": {"cubic_cell_side_angstrom": 10.424, "positions_angstrom": {"Al": [[10.047, 9.625, 7.341], [5.952, 3.375, 5.143], [6.523, 1.377, 7.093], [5.01, 0.396, 3.401], [8.261, 7.086, 4.746], [2.832, 9.294, 2.983], [3.46, 1.876, 1.153], [5.978, 8.432, 4.074], [1.059, 7.386, 5.476], [8.152, 3.33, 8.691], [3.7, 2.102, 5.713], [8.87, 3.368, 6.215], [0.205, 5.505, 7.708], [2.109, 4.415, 1.95], [6.74, 5.67, 6.628], [1.731, 8.478, 0.533], [3.173, 5.678, 6.789], [8.848, 3.593, 0.84], [10.198, 5.726, 3.018]], "N": [[5.096, 4.532, 4.011], [8.78, 5.391, 0.391], [0.848, 8.302, 7.049], [5.178, 7.162, 2.926], [6.363, 6.811, 5.145], [10.201, 3.194, 5.001], [1.238, 5.514, 6.211], [4.413, 9.417, 4.373], [7.275, 7.913, 0.87], [5.178, 2.704, 6.763], [5.02, 2.018, 4.184]], "O": [[6.219, 1.109, 8.702], [9.435, 4.218, 7.643], [9.73, 6.612, 8.804], [9.573, 10.278, 5.808], [0.431, 7.369, 0.526], [8.39, 6.594, 6.646], [1.409, 2.407, 8.72], [0.984, 4.99, 9.341], [6.947, 7.015, 8.752], [2.749, 6.728, 8.132], [9.523, 2.724, 9.842], [2.018, 8.74, 4.584], [0.243, 1.177, 3.101], [7.302, 3.138, 0.04], [9.138, 3.233, 2.495], [6.4, 9.812, 2.79], [10.24, 0.43, 8.518], [8.426, 6.254, 2.875], [2.801, 0.652, 5.768], [3.39, 5.518, 1.698], [2.182, 9.0, 9.407], [2.603, 3.409, 5.431], [4.975, 5.367, 7.076], [3.478, 8.912, 7.014], [4.203, 0.982, 10.3], [8.574, 8.922, 8.02], [3.113, 8.114, 1.617], [6.414, 5.202, 1.324], [10.102, 6.925, 4.407], [9.002, 9.97, 1.75], [1.265, 4.854, 3.603], [7.445, 4.219, 5.541], [2.942, 2.98, 2.671], [5.447, 9.14, 9.454], [8.295, 1.336, 4.162], [3.564, 6.415, 5.176], [0.532, 5.106, 1.418], [2.494, 3.339, 0.37], [1.216, 9.482, 1.97], [4.879, 6.901, 0.093], [8.096, 2.178, 7.27], [6.823, 4.379, 8.079], [7.888, 8.829, 4.435], [6.772, 0.191, 5.862], [5.112, 2.941, 1.609], [3.209, 4.121, 8.086], [4.982, 3.924, 9.667], [6.799, 0.239, 0.538], [0.596, 1.033, 0.541], [3.553, 0.447, 2.334]], "Si": [[4.486, 3.277, 3.154], [2.288, 8.261, 7.97], [3.212, 9.537, 5.561], [5.576, 0.285, 9.865], [6.11, 7.775, 9.957], [0.069, 0.196, 1.838], [4.228, 6.87, 1.597], [8.172, 10.36, 5.09], [4.952, 6.183, 4.312], [2.138, 3.738, 9.246], [7.432, 9.554, 1.503], [9.6, 2.241, 3.714], [1.222, 4.158, 5.12], [5.94, 3.88, 0.514], [7.694, 6.26, 1.374], [10.349, 5.95, 10.41], [5.105, 3.991, 8.014], [8.426, 7.376, 8.115], [0.234, 1.575, 9.464]]}}, "structure_relaxed_by_dft": {"cubic_cell_side_angstrom": 10.419, "positions_angstrom": {"Al": [[10.048, 9.625, 7.337], [5.951, 3.372, 5.139], [6.524, 1.372, 7.089], [5.011, 0.393, 3.392], [8.255, 7.074, 4.737], [2.839, 9.291, 2.983], [3.438, 1.872, 1.151], [5.981, 8.421, 4.072], [1.06, 7.385, 5.471], [8.147, 3.331, 8.685], [3.698, 2.098, 5.706], [8.862, 3.379, 6.214], [0.189, 5.521, 7.702], [2.101, 4.408, 1.95], [6.736, 5.675, 6.635], [1.743, 8.477, 0.54], [3.168, 5.677, 6.788], [8.84, 3.588, 0.84], [10.202, 5.743, 3.01]], "N": [[5.092, 4.527, 4.012], [8.772, 5.389, 0.387], [0.853, 8.293, 7.053], [5.2, 7.143, 2.923], [6.364, 6.809, 5.149], [10.194, 3.193, 5.004], [1.237, 5.515, 6.211], [4.405, 9.404, 4.359], [7.274, 7.912, 0.858], [5.173, 2.697, 6.759], [5.01, 2.017, 4.187]], "O": [[6.218, 1.11, 8.698], [9.426, 4.227, 7.644], [9.711, 6.618, 8.809], [9.577, 10.269, 5.801], [0.438, 7.375, 0.524], [8.399, 6.592, 6.634], [1.411, 2.407, 8.712], [0.978, 4.996, 9.33], [6.933, 7.018, 8.729], [2.769, 6.728, 8.138], [9.519, 2.724, 9.833], [2.017, 8.725, 4.576], [0.259, 1.172, 3.116], [7.297, 3.133, 0.031], [9.134, 3.202, 2.484], [6.402, 9.8, 2.793], [10.237, 0.415, 8.532], [8.415, 6.246, 2.879], [2.799, 0.648, 5.766], [3.394, 5.502, 1.713], [2.188, 9.007, 9.406], [2.603, 3.409, 5.43], [4.971, 5.359, 7.061], [3.486, 8.907, 7.011], [4.191, 0.996, 10.284], [8.563, 8.929, 7.994], [3.117, 8.1, 1.626], [6.408, 5.19, 1.324], [10.098, 6.923, 4.401], [9.001, 9.976, 1.749], [1.255, 4.847, 3.596], [7.437, 4.223, 5.538], [2.929, 2.972, 2.671], [5.435, 9.138, 9.454], [8.292, 1.333, 4.163], [3.562, 6.407, 5.174], [0.532, 5.109, 1.412], [2.484, 3.344, 0.371], [1.223, 9.476, 1.977], [4.878, 6.893, 0.097], [8.092, 2.181, 7.264], [6.818, 4.384, 8.079], [7.888, 8.818, 4.431], [6.769, 0.182, 5.86], [5.101, 2.937, 1.606], [3.203, 4.127, 8.076], [4.969, 3.926, 9.658], [6.785, 0.249, 0.545], [0.61, 1.042, 0.55], [3.556, 0.446, 2.324]], "Si": [[4.475, 3.276, 3.155], [2.296, 8.258, 7.974], [3.212, 9.525, 5.556], [5.565, 0.291, 9.861], [6.103, 7.772, 9.947], [0.08, 0.198, 1.846], [4.23, 6.855, 1.605], [8.17, 10.348, 5.086], [4.954, 6.177, 4.315], [2.133, 3.746, 9.24], [7.43, 9.551, 1.501], [9.602, 2.237, 3.718], [1.22, 4.16, 5.121], [5.932, 3.87, 0.51], [7.685, 6.256, 1.371], [10.343, 5.952, 10.408], [5.099, 3.985, 8.004], [8.419, 7.381, 8.102], [0.237, 1.575, 9.462]]}}, "run_times": ["melt and quench on the learned potential PET-MAD-S 1.6 (with VASP's single points, to correct its pressure), 6 runs (97 to 102 atoms): 6,521 to 7,979 s each on 4 vCPUs (AMD EPYC).", "r²SCAN+rVV10 relaxation in VASP, 6 runs (97 to 102 atoms): 203 to 637 s each on 16 vCPUs (AMD EPYC, Intel Xeon).", "r²SCAN response to a field in VASP, 4 runs (97 to 102 atoms): 725 to 1,443 s each on 16 vCPUs (AMD EPYC).", "r²SCAN+rVV10 force constants in VASP, 4 runs (97 to 102 atoms): 359 to 682 s each on 16 vCPUs (AMD EPYC).", "r²SCAN+rVV10 elastic constants in VASP, 6 runs (97 to 102 atoms): 647 to 1,624 s each on 16 vCPUs (AMD EPYC).", "HSE06 levels in VASP, 4 runs (97 to 102 atoms): 101 to 143 s each on 16 vCPUs (AMD EPYC).", "r²SCAN optical spectrum in VASP, 4 runs (97 to 102 atoms): 434 to 739 s each on 16 vCPUs (AMD EPYC, Intel Xeon)."]}